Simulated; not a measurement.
{"formula": "Mg2CdO3", "space_group": "P-3m1", "property": "point defect", "of": {"defect": "N on O's site", "site": ["O", "2d", "1/3", "2/3", 0.8055]}, "method": {"name": "r²SCAN supercell at one k-point, searched from several starting structures in PBEsol, corrected for its size, and set against HSE06's band edges", "program": "VASP 6.6.1, with our DFT code for the band edges and the permittivity, our DFT code for the search for higher spins, and pydefect 0.10.1 for the correction", "known_error": "Twenty-four acceptors' levels were 0.26 eV from measured ones on average, and mostly too deep; formation energies were 0.5 eV off for Schottky and Frenkel pairs, nearly all in halides, and a like calculation of neutral oxygen vacancies was 0.8 eV off."}, "notes": ["The remaining notes are on the crystal's structure and ground state.", "The gap in r²SCAN is typically 20 to 30% too narrow, by our tests."], "caution": "Some of these results are doubtful; see the notes after them.", "structure": {"cell": {"a": 3.08, "c": 7.702}, "sites": [["Mg", "2d", "1/3", "2/3", 0.344], ["Cd", "1a", 0, 0, 0], ["O", "1b", 0, 0, 0.5], ["O", "2d", "1/3", "2/3", 0.8055]], "relaxed_in": "r²SCAN", "starting_structure": "a calculated one from the Open Quantum Materials Database"}, "values": {"host_band_gap_eV": 3.65, "stable_charges": null, "transition_levels": [{"charges": "+3/+1", "above_valence_band_eV": null, "below_conduction_band_eV": null}, {"charges": "+1/0", "above_valence_band_eV": null, "below_conduction_band_eV": null}, {"charges": "0/-1", "above_valence_band_eV": 1.97, "below_conduction_band_eV": 1.68}], "formation_energy_with_fermi_level_at_valence_band_top_eV": {"+3": null, "+1": null, "0": 3.7, "-1": 5.67}, "formation_energy_with_fermi_level_in_mid_gap_eV": 3.7, "growth_for_these_energies": {"favours_the_defect": "most", "chemical_potentials_from_elements_at_0_K_eV": {"N": -1.03, "O": -2.51}, "in_equilibrium_with": ["the phases into which the crystal would decompose, in its place", "elemental Cd", "N₂ gas at 1000 K and 1 bar", "solid CdO from the Materials Project"]}, "unpaired_electrons": {"+3": null, "+1": null, "0": 1, "-1": 0}, "capture_of_a_carrier": {"charge_before": -1, "captures": "hole", "zero_phonon_line_eV": 1.97, "relaxation_energy_eV": 0.77, "mean_phonon_energy_meV": 54, "huang_rhys_factor": 14.3, "classical_barrier_to_nonradiative_capture_eV": 0.46, "emission_peak_if_radiative_eV": 1.19, "emission_width_at_300_K_eV": 0.54}}, "ground_state": {"method": "r²SCAN", "program": "our DFT code", "energy_above_hull_meV_per_atom": 53, "magnetic_order": "none"}, "notes_on_the_results": {"notes": ["Charges from +3 to −1 were calculated, in a supercell of 72 atoms whose images lie 9.9 Å apart. There, at one mean-value k-point, away from Γ, VASP relaxed 21 defect structures with PBEsol, and then, with r²SCAN, the best at each charge that the defect held. A relaxation stops, often at its first step in the second functional, once it is predicted to gain under 4 meV more in the first or 8 meV in the second, and that gain is counted. One that runs out of steps may have up to 50 meV left. The size correction (after Kumagai and Oba) uses a static permittivity of 12.3 to 13.3 by axis. Of two sites it is on the one that is lowest at a charge of −1, by 0.94 eV in PBEsol. Its other charges were started only there, and on another site its levels may differ.", "Aligned by the mean electrostatic potential, HSE06's valence-band top lies 0.80 eV below r²SCAN's, and its conduction-band bottom 0.13 eV above r²SCAN's, whose gap is 2.72 eV with the supercell's settings. Unless it is said below, a deep level stays put while those edges move, so its depth changes by that edge's shift.", "At a charge of −1, it has 3 Mg at 2.14 Å and 3 Cd at 2.23 Å, where O had 3 Mg at 2.12 Å and 3 Cd at 2.32 Å. At a charge of 0, with one unpaired electron and 65% of the atoms' spin on one N, it has 3 Mg at 2.17 to 2.25 Å and 3 Cd at 2.30 Å, where O had 3 Mg at 2.12 Å and 3 Cd at 2.32 Å. At a charge of +1, with two unpaired electrons and 59% of the atoms' spin on one N, it has 3 Mg at 2.30 Å and 3 Cd at 2.32 Å, where O had 3 Mg at 2.12 Å and 3 Cd at 2.32 Å. At a charge of +3, with two unpaired electrons and 57% of the atoms' spin on one N, it has 1 O at 1.30 Å and 2 Mg at 2.02 Å, where O had 3 Mg at 2.12 Å and 3 Cd at 2.32 Å (of which 1 Mg is now 2.98 Å away and 3 Cd are now 3.04 to 3.94 Å away), and lies 1.8 Å off the site.", "These energies put the crystal 53 meV per atom above its competing phases of other formulas, so it is taken as level with them, which narrows the chemical potentials' range or fixes them.", "Where a closed shell's last filled and first empty orbitals lay close in energy and were at least partly localised, our DFT code relaxed it in r²SCAN both without spin and as a triplet. For the charge of +3, where they lay 0.74 eV apart, the triplet was then relaxed in VASP too, and there it lies 0.28 eV lower than the closed shell, and so takes its place. No state with opposed spins and no net moment was sought.", "At a charge of −1 the defect can capture a hole from the valence-band top, which frees 1.97 eV. The atoms then move, by 1.7 amu^½ Å in mass-weighted distance, and give 0.77 eV to phonons, so the emission peaks at 1.19 eV. Of that relaxation, 0.38 eV is the correction for the cell's size, mostly for the ions' polarisation beyond it. The motion and its forces are only those within the cell. By the forces that set off that motion, the phonons' mean energy is 54 meV, and so the Huang–Rhys factor is 14. That makes the band 0.48 eV wide at half its height in the cold, and 0.54 eV at 300 K. The two states' parabolas cross 0.46 eV up, which is the classical barrier to capture without light. Any error in HSE06's gap passes into these energies. Stiff modes rule the phonons' mean energy, so the Huang–Rhys factor is a lower bound. The hole is taken from its band's edge, though by this method it first traps itself in this crystal, by 0.39 eV, which would lower the zero-phonon line by as much. In our tests in GaN, this method's emission peaks were 0.15 to 0.9 eV too low.", "This method gives each carrier all of its band edge's move from r²SCAN to HSE06, or none of it, though a carrier may really take a part. Carriers that several atoms near the defect share are given none, which may leave the calculated state too low at a charge of +3, +2, +1 and 0. So the energy at a charge of +2 or +1 turns on that, and isn't settled. That leaves the list of stable charges and the levels (+3/+1) and (+1/0) unsettled.", "N₂ and O₂ are taken as no richer than at 1000 K and 1 bar, and all else is at 0 K. No growth is in equilibrium with so unstable a crystal. Its own atoms' chemical potentials are on average 0.05 eV higher than those that are used, and one element's may be many times that, which would shift the formation energies, but not the levels.", "The size correction reaches 1.6 eV, so the energy at a charge of +3 is less sure. By this method, the last hole at a charge of +3 is bound hardly more deeply, if at all, than one that traps itself in the perfect crystal, which gains 0.39 eV with its self-interaction avoided. So it may belong or pass to the host, and that charge may not be stable. Each charge's spin was chosen at a k-point that splits degenerate levels, and in PBEsol unless another came close there or a triplet was run as above, so a higher one may be the true one. Only the nearest neighbours are listed, so longer bonds may be left out. HSE06 often makes so wide a gap too narrow, by a few tenths of an eV or, in the widest, by over 2 eV, so levels may lie further from one edge or both than is given, and one just inside the true gap may be missed. The edges' error also passes into the formation energies of charged states, and of those with a shallow or localised carrier.", "With two or more holes, this defect may have a lower structure than the search found, since the atoms around it can then bond or move in more ways than were tried. So the values that this is likeliest to change aren't given, and the others are for the structures that were found."]}, "run_times": {"this_property": ["Our DFT code, r²SCAN single point (6 atoms, 144 k-points): 4 s on 4 vCPUs (Intel Xeon 6975P-C).", "Our DFT code, HSE06 single point with band energies (6 atoms, 144 k-points, bands at 3 k-points): 22 s on 16 vCPUs (Intel Xeon).", "Our DFT code, r²SCAN single point with band energies (6 atoms, 400 k-points, bands at 4 k-points): 8 s on 4 vCPUs (Intel Xeon).", "Our DFT code, r²SCAN DFPT Γ-point phonons, permittivity and Born charges with their ground state (6 atoms, 243 k-points, further k-points of its own for the field's response): 14 s on 16 vCPUs (AMD EPYC).", "pydefect, finite-size charge corrections, 26 runs: 2 to 3 s each on 4 vCPUs (AMD EPYC), summing to 58 s.", "Our DFT code, r²SCAN relaxation of a supercell's atoms, to compare its spins, 2 runs (72 atoms, 1 k-point): 2.0 min (2 steps) and 4.7 min (spin-polarised, 3 steps) on 4 vCPUs (Intel Xeon).", "Its runs, timed or not, include those on the perfect crystal, and any on an element, but not those behind its hull of competing phases."]}}